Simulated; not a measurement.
{"formula": "SbS2", "space_group": "C2/m", "property": "Seebeck coefficient against doping and temperature", "of": {"carriers": "holes"}, "method": {"name": "Boltzmann equation at a constant relaxation time, on HSE06's bands with spin–orbit coupling, as our own script fitted them to its levels and r²SCAN's", "program": "The DFT code and BoltzTraP2 26.3.1", "known_error": "In our only tests with gaps over 1 eV in r²SCAN, on three oxides and TiCoSb, whose gaps reach 2.2 eV, it fell short of all 14 measured coefficients, typically by a third. Our checks add no k-points between the lines that a note describes, so a value can occasionally be off by several times what they show, above all where many bands cross near an edge, as in a supercell."}, "notes": ["Each mass is that of one parabolic band with as many holes and the same conductivity or Seebeck coefficient.", "The values without an axis are for grains of all orientations side by side. In so low a symmetry the axes are the conductivity's principal ones, which are found anew at each doping and temperature.", "While one sign of carrier conducts, the coefficient depends on how the relaxation time changes with energy, and not on its length. The second set of values has scattering in proportion to the density of states, which in doped crystals missed measurements by more, nearly always falling short, and sometimes had the wrong sign.", "Doping only moves the Fermi level in the static crystal's bands, which is crude at 10²¹ per cm³. Phonon drag and polarons are left out, and whether the crystal can be so doped or so heated isn't calculated.", "The remaining notes are on the crystal's structure and ground state.", "The gap in r²SCAN+rVV10 is typically 20 to 30% too narrow, by our tests."], "structure": {"cell": {"a": 15.302, "b": 3.91, "c": 11.586, "beta": 124.03}, "sites": [["Sb", "4i", 0.1174, 0, 0.4148], ["Sb", "4i", 0.1868, 0, 0.0783], ["S", "4i", 0.168, 0, 0.8527], ["S", "4i", 0.2874, 0, 0.6442], ["S", "4i", 0.4187, 0, 0.4486], ["S", "4i", 0.4686, 0, 0.0597]], "relaxed_in": "r²SCAN+rVV10", "starting_structure": "a calculated one from the Open Quantum Materials Database"}, "values": {"net_doping_per_cm3": [1e+18, 1e+19, 1e+20, 1e+21], "seebeck_coefficient_microvolt_per_K": {"300 K": [496, 302, 132, 58], "600 K": [611, 414, 229, 96], "900 K": [682, 484, 292, 128]}, "seebeck_coefficient_with_scattering_by_density_of_states_microvolt_per_K": {"300 K": [424, 233, 84, 12], "600 K": [527, 330, 145, 26], "900 K": [590, 393, 201, 53]}, "seebeck_coefficient_by_axis_microvolt_per_K": {"best conducting": {"300 K": [494, 300, 136, 51], "600 K": [612, 415, 228, 89], "900 K": [678, 480, 287, 132]}, "second": {"300 K": [502, 308, 129, 61], "600 K": [609, 412, 228, 100], "900 K": [683, 485, 293, 121]}, "third": {"300 K": [450, 256, 112, 92], "600 K": [631, 436, 270, 126], "900 K": [718, 521, 330, 146]}}, "conductivity_over_relaxation_time_1e18_per_ohm_m_s": {"300 K": [0.071, 0.7, 6.5, 46], "600 K": [0.059, 0.59, 5.6, 42], "900 K": [0.049, 0.49, 4.7, 37]}, "conductivity_over_relaxation_time_by_axis_1e18_per_ohm_m_s": {"best conducting": {"300 K": [0.1, 1.0, 9.7, 67], "600 K": [0.088, 0.87, 8.3, 60], "900 K": [0.072, 0.71, 6.9, 53]}, "second": {"300 K": [0.1, 1.0, 9.3, 64], "600 K": [0.084, 0.84, 7.9, 59], "900 K": [0.069, 0.69, 6.6, 53]}, "third": {"300 K": [0.008, 0.075, 0.49, 6.8], "600 K": [0.0057, 0.056, 0.53, 6.2], "900 K": [0.0054, 0.054, 0.54, 5.5]}}, "undoped_seebeck_coefficient_microvolt_per_K": {"900 K": 66}, "undoped_seebeck_coefficient_with_scattering_by_density_of_states_microvolt_per_K": {"900 K": -74}, "undoped_seebeck_coefficient_by_axis_microvolt_per_K": {"best conducting": {"900 K": -156}, "second": {"900 K": 463}, "third": {"900 K": -259}}, "undoped_conductivity_over_relaxation_time_1e18_per_ohm_m_s": {"900 K": 0.00036}, "undoped_conductivity_over_relaxation_time_by_axis_1e18_per_ohm_m_s": {"best conducting": {"900 K": 0.00062}, "second": {"900 K": 0.00039}, "third": {"900 K": 5.6e-05}}, "undoped_carriers_of_each_sign_per_cm3": {"900 K": 3800000000000000.0}, "fermi_level_below_the_valence_band_top_eV": {"300 K": [-0.08, -0.02, 0.07, 0.24], "600 K": [-0.23, -0.11, 0.02, 0.22], "900 K": [-0.41, -0.23, -0.05, 0.19]}, "conductivity_mass_in_electron_masses": {"300 K": [0.4, 0.4, 0.43, 0.61], "600 K": [0.48, 0.48, 0.5, 0.67], "900 K": [0.58, 0.58, 0.6, 0.75]}, "seebeck_mass_in_electron_masses": {"300 K": [1.0, 1.0, 1.1, 2.0], "600 K": [1.2, 1.3, 1.3, 1.7], "900 K": [1.4, 1.4, 1.5, 1.6]}, "highest_power_factor_over_relaxation_time_1e10_W_per_m_K2_s": {"300 K": 16, "600 K": 41, "900 K": 63}, "doping_at_that_power_factor_per_cm3": {"300 K": 7e+20, "600 K": 6e+20, "900 K": 7e+20}, "seebeck_coefficient_at_that_power_factor_microvolt_per_K": {"300 K": 67, "600 K": 120, "900 K": 155}, "with_a_coefficient_of_at_least_100_microvolt_per_K": {"highest_power_factor_over_relaxation_time_1e10_W_per_m_K2_s": {"300 K": 11}, "doping_at_that_power_factor_per_cm3": {"300 K": 9e+19}, "seebeck_coefficient_at_that_power_factor_microvolt_per_K": {"300 K": 137}}, "gap_of_these_bands_eV": 1.69}, "ground_state": {"method": "r²SCAN+rVV10", "program": "dft", "energy_above_hull_meV_per_atom": 7, "magnetic_order": "none"}, "notes_on_the_results": {"notes": ["The bands are r²SCAN's, corrected by a fit to HSE06's own levels at 41 k-points. Near the edges the fit misses a point that is left out of it by about 4 meV, on average.", "The bands have a gap of 1.69 eV, against a gap of 1.31 eV in r²SCAN with spin–orbit coupling.", "Within 0.3 eV of their top, the valence bands have maxima at a point near k = (0.99, 0.26, −0.49) (2 valleys), at a point near k = (0.95, 0.22, −0.3) (2 valleys, 0.15 eV lower) and at Γ (one valley, 0.18 eV lower). Here k is in the reciprocal axes of the conventional cell. Valleys with a barrier of under 15 meV between them count as one. Where two bands cross, the interpolation can make the crossing look like a valley.", "The sums count the calculated bands' states within 1.2 eV of the band edges, with BoltzTraP2's limit on the Fermi function's argument (fd._FD_XMAX) set to 60. For the second set, our script finds the mean squared velocity at each energy in bins of 0.005 meV, on up to eight randomly shifted k-meshes.", "BoltzTraP2 interpolated the bands from 883 k-points that symmetry leaves distinct, and misses further points near the edges by about 1 meV. The crystal's lattice planes lie up to 9.6 Å apart, so each k-point near a band edge was put on a line of 12 across the zone, at right angles to those planes. As a check, the sums were repeated with lines of half as many, and with a Fourier series that is smoother from one line to the next, each time with other random shifts. That changes the given tables of Seebeck coefficients and conductivities by 2% or less, with a coefficient's size taken as at least 86 μV/K and at most 500.", "The undoped values hang on the gap, and the coefficient above all on the assumption that electrons and holes have the same relaxation time. At 900 K the two sets disagree even in its sign, so the bands alone don't settle it. At 900 K they hold only for a perfect crystal, since a real one's defects can outnumber so few carriers. At 300 and 600 K so few carriers cross the gap that they aren't given.", "The highest power factor is sought among the dopings of 10¹⁷ to 10²¹ per cm³ that give the coefficient the carriers' own sign, and leave the Fermi level within 0.5 eV of the gap. At 300 K its coefficient is under 100 μV/K in size, so the carriers' own conduction of heat would leave a poor thermoelectric."]}, "run_times": {"this_property": ["r²SCAN single point, 2 runs (12 atoms): 7 s (36 k-points) and 11 s (144 k-points) on 4 vCPUs (AMD EPYC).", "r²SCAN single point with band energies (12 atoms, 36 k-points, bands at 99 k-points): 7 s on 16 vCPUs (AMD EPYC).", "r²SCAN single point with band energies, 3 runs (12 atoms, 36 k-points): from 12 s (bands at 29 k-points) to 15 s (bands at 49 k-points) on 4 vCPUs (AMD EPYC), summing to 41 s.", "r²SCAN+SOC single point with band energies, 7 runs (12 atoms, 36 k-points): from 15 s (bands at 11 k-points) to 36 s (bands at 104 k-points) on 16 vCPUs, summing to 2.6 min.", "Gaussian-process model of a hybrid's correction to the bands, 3 runs: 3 s each on 4 vCPUs (AMD EPYC), summing to 9 s.", "HSE06+SOC single point with band energies, 2 runs (12 atoms, 24 k-points, light settings): 2.0 min (bands at 12 k-points) and 2.1 min (bands at 18 k-points) on 16 vCPUs (AMD EPYC).", "r²SCAN+SOC single point with band energies, 4 runs (12 atoms, 36 k-points): from 21 s to 2.1 min (both of those: bands at 103 k-points) on 16 vCPUs (Intel Xeon), summing to 3.3 min.", "BoltzTraP2, band interpolation and Boltzmann transport, 3 runs (12 atoms, 11 bands): from 13 s to 20 s (both of those: 883 irreducible k-points) on 4 vCPUs (AMD EPYC), summing to 50 s.", "BoltzTraP2, band interpolation and search for valleys (12 atoms, 11 bands, 475 irreducible k-points): 5 s on 4 vCPUs (AMD EPYC).", "Together these used 2.8 vCPU-hours."]}}